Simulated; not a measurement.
{"material": "P6₃/mmc BN(0001) on I4/mmm KrF₂(211)", "family": "junctions of semiconductors and insulators", "design": {"substrate": "KrF2", "film": "BN", "fit": 1}, "method": "One abrupt interface between two stoichiometric slabs in vacuum, at 0 K, with the film strained to the substrate. Indices are on the axes of each space group's standard setting. Each crystal was relaxed beforehand in r²SCAN+rVV10 in VASP. The learned potential PET-MAD ranked its faces and endings, and with D3 chose the arrangement, and but for magnetic metals and some other magnets set the film's thinning and inner displacements and each slab's far face, which DFT holds as they are. r²SCAN+rVV10 in our DFT code (PAW, 480 eV, dipole correction) relaxed up to 6 Å on each side of the interface, and the same atoms of each slab alone, for up to three pairs of endings. The values are those of the pair with the highest work of separation less the cost of its two cuts, which is the potential's less what the bare slabs gain in DFT. Band edges are those of the unstrained bulk crystals in HSE06, plus any spin–orbit shift from r²SCAN in VASP, lined up by the atoms' potentials in each slab's middle, and followed to the interface along any field there.", "check_against_measurements": {"summary": "The valence offsets were compared with published measurements on 103 pairs, whatever face was measured, and the conduction offsets on 40, many of them derived from measured gaps. They were 0.91 and 0.93 eV off (root mean square). Half of the valence offsets were within 0.38 eV, but 19 missed by over 1 eV, and the worst by 3.9 eV. Sorted afterwards, those with a face that is said to be made neutral by a partly filled plane, or with a warning of a field, did no better than predicting no change, and those with a gap of over 6 eV were about 1.2 eV off. The work and the dipole are unchecked. About a fifth of the library was added after this comparison: most of its magnets, ordered alloys and semimetals, every crystal of over 24 atoms, and those with Pr, Nd or a noble gas.", "properties": {"valence offset": {"bar": "missed, with a mean error in a change of 0.92 eV, against a bar of 0.35 and 1.76 for predicting no change", "least_change_taken_as_resolved": "0.95 eV"}, "conduction offset": {"bar": "missed, with a mean error in a change of 0.70 eV, against a bar of 0.35 and 1.42 for predicting no change", "least_change_taken_as_resolved": "0.95 eV"}}}, "known_limit": "Our DFT code often warns that a k-mesh, which is shifted off Γ, lacks the crystal's symmetry. For 107 bulk crystals with that warning, the HSE06 gaps were within 0.1 eV of VASP's. Its effect on the slabs is untested.", "warnings": ["Nothing tests how far the two crystals would react in time, or whether this interface could be grown. Other faces, endings or oxygen contents can give very different values."], "caution": "Some of these results are doubtful; see the notes after them.", "substrate": {"formula": "KrF2", "space_group": "I4/mmm", "lattice_lengths_A": [4.014, 4.014, 6.481], "face": "(211)", "cells_in_the_ending": 1, "outer_planes_before_relaxing": "F, Kr at 0.5 Å, F at 1.0 Å, F at 1.7 Å", "on_the_relaxed_bare_face": "each element's outermost atom lies at a depth of 0.0 Å for F and 0.5 Å for Kr", "hse06_gap_eV": 4.64, "r2scan_rvv10_gap_without_spin_orbit_coupling_eV": 3.28, "spin_orbit_coupling_included": true, "bare_ionisation_energy_eV": 9.53, "bare_electron_affinity_eV": 4.89}, "film": {"formula": "BN", "space_group": "P6_3/mmc", "lattice_lengths_A": [2.502, 2.502, 6.471], "face": "(0001)", "cells_in_the_ending": 1, "outer_planes_before_relaxing": "BN, BN at 3.2 Å", "on_the_relaxed_bare_face": "each element's outermost atom lies at a depth of 0.0 Å for B and 0.0 Å for N", "note": "The lattice lengths are the unstrained crystal's, and the bare levels the strained film's.", "hse06_gap_eV": 5.52, "r2scan_rvv10_gap_without_spin_orbit_coupling_eV": 4.72, "spin_orbit_coupling_included": false, "bare_ionisation_energy_eV": 6.7, "bare_electron_affinity_eV": 1.19}, "fit": "11 cells of BN(0001) on 2 of KrF₂(211), with [1-100] along [1-1-1], in 60.4 Å² and 198 atoms; the film is strained by +2.6% and −1.4% in the plane and +0.7% along its normal", "values": {"valence_offset_eV": 2.04, "conduction_offset_eV": 2.91, "work_of_separation_J_per_m2": 0.2, "shortest_distance_across_A": 1.43, "interface_dipole_eV": -0.79, "alignment": "staggered (type II), with the lower conduction edge in KrF₂ and the higher valence edge in BN"}, "standard_errors": {}, "definitions": {"valence_offset_eV": "The film's valence edge less the substrate's.", "conduction_offset_eV": "The film's conduction edge less the substrate's.", "work_of_separation_J_per_m2": "The energy to part the interface into two relaxed slabs, with the film still strained.", "shortest_distance_across_A": "The shortest distance between an atom of the substrate and one of the film.", "interface_dipole_eV": "How far joining raises the film's levels against the substrate's, from where a common vacuum level puts them."}, "search": ["the learned potential PET-MAD, with D3's dispersion, relaxed 32 placings, and has a work of separation of 0.65 J/m² for this one", "KrF₂ ends, before relaxing and in one cell of its face, in F, Kr at 0.5 Å, F at 1.0 Å, F at 1.7 Å", "BN ends, before relaxing and in one cell of its face, in BN, BN at 3.2 Å"], "other_endings": [], "bonding": "shortest distance across 1.43 Å (B–F, the film's atom first); contacts within 1.17 times their covalent radii and 0.7 Å of both atoms' shortest: B–F 1.7 per nm² at 1.43 Å", "structure": {"cell_A": [[4.308, 0.0, 0.0], [1.703, 14.012, 0.0], [0.0, 0.0, 51.84]], "symbols": "F Kr F F Kr F F Kr F F Kr F F Kr F F Kr F F Kr F F Kr F F Kr F F Kr F F Kr F F Kr F F Kr F F Kr F F Kr F F Kr F F Kr F F Kr F F Kr F F Kr F F Kr F F Kr F B N B N B N B N B N B N B N B N B N B N B N B N B N B N B N B N B N B N B N B N B N B N B N B N B N B N B N B N B N B N B N B N B N B N B N B N B N B N B N B N B N B N B N B N B N B N B N B N B N B N B N B N B N B N B N B N B N B N B N B N B N B N B N B N B N B N", "substrate_atoms": 66, "positions_from_the_learned_potential_A": [[4.67, 5.37, 6.62], [3.24, 4.29, 7.27], [1.81, 3.21, 7.91], [4.12, 1.42, 8.42], [2.72, 0.32, 9.09], [4.32, 6.21, 9.75], [2.38, 4.51, 10.48], [1.0, 3.31, 11.02], [3.93, 2.11, 11.56], [2.01, 0.46, 12.49], [3.57, 6.31, 13.0], [2.13, 5.16, 13.51], [4.45, 3.56, 14.22], [3.01, 2.41, 14.73], [1.56, 1.25, 15.24], [2.58, 6.66, 15.95], [1.14, 5.51, 16.46], [4.0, 4.35, 16.97], [2.01, 2.76, 17.68], [0.57, 1.6, 18.19], [3.43, 0.45, 18.7], [4.45, 5.86, 19.41], [3.01, 4.71, 19.92], [1.62, 3.53, 20.49], [4.05, 1.83, 21.36], [2.66, 0.67, 21.94], [4.06, 6.71, 22.39], [2.11, 5.01, 23.05], [0.75, 4.22, 24.12], [3.75, 3.39, 25.25], [1.8, 1.46, 24.86], [0.34, 0.39, 25.46], [1.05, 5.43, 26.78], [3.36, 12.38, 6.62], [1.94, 11.29, 7.27], [4.81, 10.21, 7.91], [2.82, 8.42, 8.42], [1.41, 7.33, 9.09], [3.02, 13.22, 9.75], [5.39, 11.51, 10.48], [4.01, 10.32, 11.02], [2.63, 9.12, 11.56], [5.02, 7.47, 12.49], [2.27, 13.32, 13.0], [5.14, 12.16, 13.51], [3.15, 10.57, 14.22], [1.7, 9.41, 14.73], [4.57, 8.26, 15.24], [5.58, 13.67, 15.95], [4.14, 12.51, 16.46], [2.7, 11.36, 16.97], [5.02, 9.77, 17.68], [3.57, 8.61, 18.19], [2.13, 7.46, 18.7], [3.15, 12.87, 19.41], [1.7, 11.71, 19.92], [4.59, 10.58, 20.46], [2.63, 9.01, 21.39], [1.19, 7.86, 21.87], [2.98, 13.5, 22.61], [5.5, 10.85, 23.17], [4.1, 11.03, 24.45], [2.72, 11.25, 25.78], [4.83, 7.92, 25.31], [2.67, 7.79, 25.29], [4.88, 13.32, 26.08], [1.7, 6.76, 45.22], [5.25, 8.03, 45.22], [5.23, 8.04, 41.86], [1.68, 6.78, 41.87], [1.68, 6.78, 38.49], [5.24, 8.05, 38.49], [5.24, 8.05, 35.23], [1.68, 6.78, 35.23], [1.7, 6.74, 31.83], [5.25, 8.01, 31.86], [5.24, 7.99, 28.65], [1.67, 6.76, 28.66], [3.81, 8.04, 45.22], [3.06, 9.3, 45.22], [3.04, 9.32, 41.86], [3.79, 8.05, 41.87], [3.79, 8.05, 38.49], [3.04, 9.32, 38.49], [3.04, 9.32, 35.23], [3.79, 8.06, 35.23], [3.81, 8.01, 31.85], [3.05, 9.28, 31.88], [3.04, 9.26, 28.65], [3.79, 8.01, 28.66], [3.73, 10.59, 45.22], [2.97, 11.85, 45.22], [2.96, 11.87, 41.86], [3.71, 10.6, 41.87], [3.71, 10.6, 38.49], [2.96, 11.87, 38.49], [2.96, 11.87, 35.23], [3.71, 10.6, 35.23], [3.73, 10.56, 31.87], [2.97, 11.83, 31.89], [2.97, 11.81, 28.65], [3.72, 10.55, 28.65], [1.61, 9.31, 45.22], [5.17, 10.58, 45.22], [5.15, 10.59, 41.86], [1.59, 9.33, 41.87], [1.6, 9.33, 38.49], [5.15, 10.59, 38.49], [5.15, 10.6, 35.23], [1.6, 9.33, 35.23], [1.61, 9.29, 31.86], [5.17, 10.56, 31.89], [5.16, 10.54, 28.64], [1.6, 9.29, 28.66], [3.64, 13.13, 45.22], [1.19, 0.39, 45.22], [1.17, 0.4, 41.86], [3.63, 13.15, 41.87], [3.63, 13.15, 38.49], [1.17, 0.4, 38.49], [1.17, 0.4, 35.23], [3.63, 13.15, 35.23], [3.64, 13.11, 31.88], [1.19, 0.36, 31.89], [1.19, 0.35, 28.68], [3.64, 13.09, 28.69], [1.53, 11.86, 45.22], [5.09, 13.13, 45.22], [5.07, 13.14, 41.86], [1.51, 11.87, 41.87], [1.52, 11.88, 38.49], [5.07, 13.14, 38.49], [5.07, 13.14, 35.23], [1.52, 11.88, 35.23], [1.53, 11.84, 31.88], [5.08, 13.1, 31.89], [5.09, 13.09, 28.66], [1.53, 11.82, 28.66], [1.86, 1.67, 45.22], [1.11, 2.93, 45.22], [1.09, 2.95, 41.86], [1.84, 1.68, 41.87], [1.84, 1.68, 38.49], [1.09, 2.95, 38.49], [1.09, 2.95, 35.23], [1.84, 1.69, 35.23], [1.86, 1.65, 31.87], [1.11, 2.91, 31.87], [1.11, 2.9, 28.65], [1.86, 1.62, 28.67], [4.05, 0.39, 45.22], [3.3, 1.66, 45.22], [3.28, 1.67, 41.86], [4.04, 0.41, 41.87], [4.04, 0.41, 38.49], [3.29, 1.68, 38.49], [3.29, 1.68, 35.23], [4.04, 0.41, 35.23], [4.05, 0.37, 31.88], [3.3, 1.64, 31.88], [3.31, 1.63, 28.66], [4.06, 0.36, 28.69], [1.78, 4.22, 45.22], [1.02, 5.48, 45.22], [1.01, 5.5, 41.86], [1.76, 4.23, 41.87], [1.76, 4.23, 38.49], [1.01, 5.5, 38.49], [1.01, 5.5, 35.23], [1.76, 4.23, 35.23], [1.78, 4.2, 31.83], [1.03, 5.46, 31.85], [1.0, 5.45, 28.21], [1.77, 4.15, 28.65], [3.97, 2.94, 45.22], [3.22, 4.21, 45.22], [3.2, 4.22, 41.86], [3.95, 2.96, 41.87], [3.96, 2.96, 38.49], [3.2, 4.22, 38.49], [3.2, 4.23, 35.23], [3.96, 2.96, 35.23], [3.97, 2.92, 31.85], [3.22, 4.18, 31.86], [3.2, 4.18, 28.64], [3.97, 2.9, 28.66], [3.89, 5.49, 45.22], [3.14, 6.76, 45.22], [3.12, 6.77, 41.86], [3.87, 5.5, 41.87], [3.87, 5.51, 38.49], [3.12, 6.77, 38.49], [3.12, 6.77, 35.23], [3.87, 5.51, 35.23], [3.89, 5.46, 31.82], [3.14, 6.73, 31.85], [3.1, 6.72, 28.65], [3.84, 5.46, 28.63]], "relaxed_positions_A": [[4.67, 5.37, 6.62], [3.24, 4.29, 7.27], [1.81, 3.21, 7.91], [4.12, 1.42, 8.42], [2.72, 0.32, 9.09], [4.32, 6.21, 9.75], [2.38, 4.51, 10.48], [1.0, 3.31, 11.02], [3.93, 2.11, 11.56], [2.01, 0.46, 12.49], [3.57, 6.31, 13.0], [2.13, 5.16, 13.51], [4.45, 3.56, 14.22], [3.01, 2.41, 14.73], [1.56, 1.25, 15.24], [2.58, 6.66, 15.95], [1.14, 5.51, 16.46], [4.0, 4.35, 16.97], [2.01, 2.76, 17.68], [0.57, 1.6, 18.19], [3.43, 0.45, 18.7], [4.45, 5.86, 19.41], [3.01, 4.71, 19.92], [1.6, 3.54, 20.47], [3.99, 1.87, 21.29], [2.59, 0.71, 21.82], [4.05, 6.73, 22.27], [2.12, 5.17, 23.06], [0.73, 4.28, 24.01], [3.68, 3.35, 24.96], [1.72, 1.44, 24.67], [0.27, 0.41, 25.32], [1.01, 5.41, 26.71], [3.36, 12.38, 6.62], [1.94, 11.29, 7.27], [4.81, 10.21, 7.91], [2.82, 8.42, 8.42], [1.41, 7.33, 9.09], [3.02, 13.22, 9.75], [5.39, 11.51, 10.48], [4.01, 10.32, 11.02], [2.63, 9.12, 11.56], [5.02, 7.47, 12.49], [2.27, 13.32, 13.0], [5.14, 12.16, 13.51], [3.15, 10.57, 14.22], [1.7, 9.41, 14.73], [4.57, 8.26, 15.24], [5.58, 13.67, 15.95], [4.14, 12.51, 16.46], [2.7, 11.36, 16.97], [5.02, 9.77, 17.68], [3.57, 8.61, 18.19], [2.13, 7.46, 18.7], [3.15, 12.87, 19.41], [1.7, 11.71, 19.92], [4.58, 10.58, 20.43], [2.62, 9.02, 21.27], [1.17, 7.87, 21.75], [2.92, 13.54, 22.41], [5.53, 10.75, 23.17], [4.11, 11.0, 24.4], [2.71, 11.28, 25.67], [4.82, 7.88, 25.19], [2.66, 7.79, 25.19], [4.83, 13.39, 25.99], [1.67, 6.76, 45.16], [5.23, 8.02, 45.16], [5.21, 8.04, 41.8], [1.65, 6.77, 41.8], [1.66, 6.77, 38.43], [5.21, 8.04, 38.43], [5.21, 8.04, 35.17], [1.66, 6.77, 35.16], [1.71, 6.72, 31.86], [5.27, 7.99, 31.87], [5.23, 8.01, 28.6], [1.67, 6.76, 28.57], [3.78, 8.03, 45.16], [3.03, 9.3, 45.16], [3.01, 9.31, 41.8], [3.77, 8.04, 41.8], [3.77, 8.05, 38.43], [3.02, 9.31, 38.43], [3.02, 9.31, 35.17], [3.77, 8.05, 35.16], [3.83, 8.0, 31.87], [3.07, 9.26, 31.89], [3.04, 9.28, 28.61], [3.79, 8.02, 28.62], [3.7, 10.58, 45.16], [2.95, 11.84, 45.16], [2.93, 11.86, 41.8], [3.68, 10.59, 41.8], [3.69, 10.59, 38.43], [2.93, 11.86, 38.43], [2.93, 11.86, 35.17], [3.69, 10.6, 35.16], [3.74, 10.55, 31.89], [2.99, 11.81, 31.9], [2.96, 11.82, 28.63], [3.71, 10.56, 28.62], [1.59, 9.3, 45.16], [5.14, 10.57, 45.16], [5.13, 10.58, 41.8], [1.57, 9.32, 41.8], [1.57, 9.32, 38.43], [5.13, 10.59, 38.43], [5.13, 10.59, 35.17], [1.57, 9.32, 35.16], [1.63, 9.27, 31.88], [5.18, 10.54, 31.89], [5.15, 10.55, 28.62], [1.59, 9.29, 28.61], [3.62, 13.13, 45.16], [1.16, 0.38, 45.16], [1.15, 0.39, 41.8], [3.6, 13.14, 41.8], [3.6, 13.14, 38.43], [1.15, 0.4, 38.43], [1.15, 0.4, 35.17], [3.6, 13.14, 35.16], [3.66, 13.09, 31.9], [1.2, 0.35, 31.9], [1.18, 0.35, 28.67], [3.63, 13.1, 28.67], [1.51, 11.85, 45.16], [5.06, 13.12, 45.16], [5.04, 13.13, 41.8], [1.49, 11.87, 41.8], [1.49, 11.87, 38.43], [5.05, 13.13, 38.43], [5.05, 13.14, 35.17], [1.49, 11.87, 35.16], [1.55, 11.82, 31.9], [5.1, 13.09, 31.91], [5.07, 13.09, 28.65], [1.52, 11.83, 28.64], [1.84, 1.66, 45.16], [1.08, 2.93, 45.16], [1.06, 2.94, 41.8], [1.82, 1.67, 41.8], [1.82, 1.68, 38.43], [1.07, 2.94, 38.43], [1.07, 2.95, 35.17], [1.82, 1.68, 35.16], [1.88, 1.63, 31.9], [1.12, 2.89, 31.89], [1.1, 2.89, 28.62], [1.85, 1.63, 28.66], [4.03, 0.39, 45.16], [3.28, 1.65, 45.16], [3.26, 1.67, 41.8], [4.01, 0.4, 41.8], [4.01, 0.4, 38.43], [3.26, 1.67, 38.43], [3.26, 1.67, 35.17], [4.01, 0.4, 35.16], [4.07, 0.35, 31.9], [3.32, 1.62, 31.9], [3.3, 1.63, 28.66], [4.05, 0.36, 28.67], [1.75, 4.21, 45.16], [1.0, 5.47, 45.16], [0.98, 5.49, 41.8], [1.73, 4.22, 41.8], [1.74, 4.22, 38.43], [0.99, 5.49, 38.43], [0.99, 5.49, 35.17], [1.74, 4.23, 35.16], [1.79, 4.18, 31.87], [1.04, 5.44, 31.87], [1.0, 5.45, 28.14], [1.77, 4.16, 28.59], [3.95, 2.93, 45.16], [3.2, 4.2, 45.16], [3.18, 4.21, 41.8], [3.93, 2.95, 41.8], [3.93, 2.95, 38.43], [3.18, 4.22, 38.43], [3.18, 4.22, 35.17], [3.93, 2.95, 35.16], [3.99, 2.9, 31.88], [3.24, 4.17, 31.87], [3.2, 4.17, 28.62], [3.97, 2.9, 28.64], [3.87, 5.48, 45.16], [3.11, 6.75, 45.16], [3.1, 6.76, 41.8], [3.85, 5.5, 41.8], [3.85, 5.5, 38.43], [3.1, 6.76, 38.43], [3.1, 6.77, 35.17], [3.85, 5.5, 35.16], [3.91, 5.45, 31.86], [3.16, 6.72, 31.87], [3.1, 6.74, 28.61], [3.84, 5.47, 28.57]], "largest_force_eV_per_A": 0.072}, "notes_on_the_results": {"warnings": ["The joined cell has next to no gap in r²SCAN, so the offsets depend on how the states there are filled.", "The joined cell has rearranged, moving an atom of F in KrF₂ by 2.4 Å, and another search could end elsewhere.", "The crystals have begun to react or mix, and the values include that. These atoms have lost at least half of their shortest bonds to their own crystal, and are bonded to the other: 1 F of KrF₂ (from Kr to B).", "KrF₂ relaxed to a volume 8% under that of the measured structure from which it started."]}, "run_times": ["structure search with the learned potential PET-MAD and D3 (198 atoms): 766 s on 16 vCPUs (AMD EPYC).", "r²SCAN+rVV10 potentials and edges of a bulk crystal in our DFT code, 2 runs (3 to 4 atoms): 3 to 4 s each on 16 vCPUs (AMD EPYC).", "HSE06 band edges of a bulk crystal in our DFT code, 2 runs (3 to 4 atoms): 4 to 5 s each on 16 vCPUs (AMD EPYC).", "r²SCAN+rVV10 relaxation of a slab in our DFT code, 3 runs (66 to 198 atoms): 82 to 465 s each on 16 vCPUs (Intel Xeon).", "r²SCAN+rVV10 single point of a slab in our DFT code, 3 runs (66 to 198 atoms): 69 to 485 s each on 16 vCPUs (Intel Xeon)."]}